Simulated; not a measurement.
{"formula": "LaY2Cu2Ga2", "space_group": "R-3m", "property": "electric field gradients and quadrupole couplings", "method": {"name": "r²SCAN", "program": "dft", "known_error": "In our tests on 74 crystals, 83 quadrupole couplings of various elements lay typically 10% from the measured ones, and within 25% four times in five, though small ones can be far off."}, "notes": ["The gradients are for atoms at rest. Vzz is the tensor's principal value of largest size. A coupling is the size of eQVzz/h, for the isotope's tabulated quadrupole moment Q (Stone, IAEA, INDC(NDS)-0833, 2021)."], "caution": "Some of these results are doubtful; see the notes after them.", "values": {"sites": {"La": {"Vzz_1e21_V_per_m2": -5.0, "asymmetry": 0.0, "isotope": "139La", "quadrupole_coupling_size_MHz": 24.9, "highest_NQR_line_MHz": 5.34}, "Y": {"Vzz_1e21_V_per_m2": 5.84, "asymmetry": 0.0}, "Cu": {"Vzz_1e21_V_per_m2": 7.02, "asymmetry": 0.0, "Vzz_axis": "along c", "isotope": "63Cu", "quadrupole_coupling_size_MHz": 37.3, "highest_NQR_line_MHz": 18.7}, "Ga": {"Vzz_1e21_V_per_m2": 4.81, "asymmetry": 0.0, "isotope": "69Ga", "quadrupole_coupling_size_MHz": 19.9, "highest_NQR_line_MHz": 9.94}}}, "structure": {"cell": {"a": 4.417, "c": 28.221}, "sites": [["La", "3a", 0, 0, 0], ["Y", "6c", 0, 0, 0.1254], ["Cu", "6c", 0, 0, 0.407], ["Ga", "6c", 0, 0, 0.2572]], "relaxed_in": "r²SCAN", "starting_structure": "a calculated one from the Alexandria database"}, "ground_state": {"method": "r²SCAN", "program": "dft", "energy_above_hull_meV_per_atom": 72, "magnetic_order": "none"}, "notes_on_the_results": {"notes": ["By Löwdin's projections, Cu's d orbitals hold 9.68 electrons, and dxy + dx²−y² − (dxz + dyz)/2 − dz² is −0.05, with z along the axis of Vzz. These counts move charge from anions to cations, so they compare only between sites with like neighbours, and to about 0.03 electron. A positive imbalance makes Vzz more positive, but uneven p orbitals, which aren't counted, often outweigh it.", "At La, Y and Ga, a coarser mesh of k-points may change the gradient by up to a quarter, or by 0.04 × 10²¹ V/m² where it is small."]}, "run_times": {"this_property": ["r²SCAN single point with electric field gradients (7 atoms, 2,700 k-points): 23 s on 16 vCPUs (Intel Xeon).", "r²SCAN single point with electric field gradients (7 atoms, 1,350 k-points): 24 s on 4 vCPUs (AMD EPYC).", "r²SCAN single point (7 atoms, 722 k-points): 23 s on 4 vCPUs (AMD EPYC).", "Together these used 9.3 vCPU-minutes."]}}